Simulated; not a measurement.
{"formula": "Ag2SnSeS2", "space_group": "Cmc2_1", "property": "second-order optical susceptibility", "method": {"name": "r²SCAN perturbation theory to third order, for the electrons at low frequency with the ions held, on the structure from r²SCAN+rVV10", "program": "The DFT code, with our own scripts for the figures over directions", "known_error": "The error of these figures isn't known, since our tests against measurement counted no such run."}, "notes": ["The response has local fields but no excitons, and keeps r²SCAN's own gap, which is about 0.5 eV on its k-mesh, though a mesh can miss the band edges.", "Where a cation has a lone pair, as Pb, Bi and Sn can, r²SCAN can greatly overstate the polar distortion, as it did in PbTiO₃ and Sn₂P₂S₆.", "The values leave out spin–orbit coupling.", "The remaining notes are on the crystal's structure and ground state.", "r²SCAN+rVV10 puts Cu's and Ag's filled d levels too high, so such a compound's gap is typically 0.6 to 1.1 eV too narrow, and can close."], "caution": "Some of these results are doubtful; see the notes after them.", "values": {"powder_d_pm_per_V": null, "largest_d_with_pump_and_harmonic_polarised_alike_pm_per_V": null}, "structure": {"cell": {"a": 12.282, "b": 7.174, "c": 6.843}, "sites": [["Ag", "8b", 0.1741, 0.1448, 0], ["Sn", "4a", 0, 0.3286, 0.4623], ["Se", "4a", 0, 0.3274, 0.845], ["S", "8b", 0.164, 0.1797, 0.3644]], "relaxed_in": "r²SCAN+rVV10", "starting_structure": "a calculated one from the Alexandria database"}, "ground_state": {"method": "r²SCAN+rVV10", "program": "dft", "energy_above_hull_meV_per_atom": 40, "magnetic_order": "none"}, "notes_on_the_results": {"notes": ["This run failed a check, so its figures are only in these notes, as calculated, and aren't given as values. In r²SCAN+rVV10 the least direct gap is only 0.43 eV, which is too small for us to rely on a response of third order. The program's own bound on the numerical error of its third-order response, in r²SCAN, stayed over a quarter of the largest entry on the meshes that were tried.", "d = χ⁽²⁾/2 in pm/V, with x, y and z along a, b and c: d₃₃ = +63.3, d₃₁ = −37.8, d₃₂ = +4.20, and symmetry gives the rest.", "Kurtz and Perry's root mean square over orientations, as for a powder, is 32.4 pm/V. With the pump and its harmonic polarised alike, d reaches 63.3 pm/V, along c.", "The electrons' refractive index at low frequency is 2.798 for light polarised along a, 2.939 along b and 3.021 along c. Miller's ratio, the powder's d over the cube of the mean susceptibility of 7.53, is 0.076 pm/V.", "The k-points, the basis and the real-space grids leave an error of up to about 100% of the largest entry of χ⁽²⁾. That is the program's own bound, whose part from the k-points was 2 to 25 times the true error in our tests."]}, "run_times": {"this_property": ["r²SCAN DFPT Raman tensors and χ⁽²⁾ with their ground state, 2 runs (12 atoms): 32 min (4×4×4 k-mesh, 8×8×8 k-mesh for the field's response in a reduced basis) and 47 min (5×5×5 k-mesh, 10×10×10 k-mesh for the field's response in a reduced basis) on 16 vCPUs (AMD EPYC)."]}}